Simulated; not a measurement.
{"formula": "GdMo16O44", "space_group": "P1", "property": "a calculation that gave no result", "of": {"calculation": "a calculation of field gradients", "settings": {"element": "O", "spin_orbit": false}}, "method": {"name": "a calculation of field gradients, for the crystal as relaxed in r²SCAN+U (U = 2.7 eV on Mo)", "program": "dft"}, "notes": ["The remaining notes are on the crystal's structure and ground state.", "The gap in r²SCAN+U may be too narrow, but a U on Mo or W can also open a gap in a crystal that is really a metal.", "r²SCAN+U can choose the wrong magnetic order, or give one to a crystal that really has none.", "With a U, an order of the d orbitals can distort a crystal far more than it really does."], "structure": {"cell": {"a": 10.869, "b": 10.948, "c": 11.119, "alpha": 90.39, "beta": 118.63, "gamma": 119.74}, "sites": [["Gd", "1a", 0, 0, 0], ["Mo", "1a", 0.19, 0.3315, 0.6195], ["Mo", "1a", 0.2328, 0.5767, 0.387], ["Mo", "1a", 0.2477, 0.6239, 0.859], ["Mo", "1a", 0.2663, 0.8304, 0.1475], ["Mo", "1a", 0.2776, 0.8632, 0.6227], ["Mo", "1a", 0.2928, 0.129, 0.8618], ["Mo", "1a", 0.3003, 0.1479, 0.4406], ["Mo", "1a", 0.3133, 0.4376, 0.1442], ["Mo", "1a", 0.6854, 0.5577, 0.8537], ["Mo", "1a", 0.7017, 0.8483, 0.5596], ["Mo", "1a", 0.7131, 0.1258, 0.3746], ["Mo", "1a", 0.7131, 0.8744, 0.1362], ["Mo", "1a", 0.7319, 0.1666, 0.8489], ["Mo", "1a", 0.7588, 0.3736, 0.1448], ["Mo", "1a", 0.7712, 0.4246, 0.6111], ["Mo", "1a", 0.8056, 0.6671, 0.3724], ["O", "1a", 0.009, 0.4829, 0.2572], ["O", "1a", 0.0445, 0.7771, 0.498], ["O", "1a", 0.086, 0.8316, 0.0824], ["O", "1a", 0.1709, 0.086, 0.2523], ["O", "1a", 0.1766, 0.007, 0.9235], ["O", "1a", 0.1868, 0.2091, 0.7566], ["O", "1a", 0.2027, 0.1879, 0.5095], ["O", "1a", 0.2263, 0.4589, 0.497], ["O", "1a", 0.2258, 0.4776, 0.7425], ["O", "1a", 0.2297, 0.4977, 0.9966], ["O", "1a", 0.2414, 0.4468, 0.2562], ["O", "1a", 0.2459, 0.2556, 0.0799], ["O", "1a", 0.2634, 0.7197, 0.4985], ["O", "1a", 0.2672, 0.765, 0.0021], ["O", "1a", 0.2709, 0.7537, 0.7485], ["O", "1a", 0.2735, 0.7131, 0.2566], ["O", "1a", 0.3097, 0.0293, 0.7517], ["O", "1a", 0.3223, 0.0064, 0.5012], ["O", "1a", 0.4511, 0.0148, 0.2515], ["O", "1a", 0.4591, 0.4364, 0.7483], ["O", "1a", 0.4956, 0.6877, 0.4962], ["O", "1a", 0.502, 0.2709, 0.009], ["O", "1a", 0.5023, 0.3103, 0.5013], ["O", "1a", 0.5071, 0.7298, 0.9906], ["O", "1a", 0.5385, 0.5593, 0.2453], ["O", "1a", 0.5429, 0.9842, 0.743], ["O", "1a", 0.6852, 0.9938, 0.5049], ["O", "1a", 0.6881, 0.9674, 0.2446], ["O", "1a", 0.7246, 0.2861, 0.7438], ["O", "1a", 0.7358, 0.2503, 0.2462], ["O", "1a", 0.7359, 0.2776, 0.5015], ["O", "1a", 0.7389, 0.2331, 0.9996], ["O", "1a", 0.7524, 0.7387, 0.9195], ["O", "1a", 0.7589, 0.5533, 0.7426], ["O", "1a", 0.7668, 0.4933, 0.9993], ["O", "1a", 0.7737, 0.5392, 0.5012], ["O", "1a", 0.7779, 0.521, 0.2515], ["O", "1a", 0.7964, 0.8094, 0.4871], ["O", "1a", 0.8252, 0.8007, 0.2426], ["O", "1a", 0.8281, 0.9979, 0.0728], ["O", "1a", 0.8313, 0.9052, 0.7473], ["O", "1a", 0.9092, 0.1619, 0.9057], ["O", "1a", 0.9669, 0.2264, 0.5003], ["O", "1a", 0.9909, 0.5164, 0.741]], "relaxed_in": "r²SCAN+U (U = 2.7 eV on Mo)", "starting_structure": "a calculated one from the Open Quantum Materials Database"}, "ground_state": {"method": "r²SCAN+U", "program": "dft", "energy_above_hull_meV_per_atom": 2, "magnetic_order": "ferrimagnetic"}, "notes_on_the_results": {"notes": ["The electrons settled in another state when they were calculated again.", "The remaining notes are on the crystal's structure and ground state.", "The crystal's relaxation began in space group R-3 with 61 atoms in the primitive cell, and didn't keep that symmetry.", "Against the structure on which the magnetic orders were first compared, the lowest one's relaxation shifts atoms by up to 0.10 Å."]}, "run_times": {"this_calculation": ["r²SCAN+U single point with electric field gradients, 2 runs (61 atoms, 48 k-points, spin-polarised): 52 min to 2.9 h each on 32 vCPUs (Intel Xeon).", "r²SCAN+U single point with electric field gradients (61 atoms, 48 k-points, spin-polarised): 38 min on 16 vCPUs (AMD EPYC).", "Together these used 132 vCPU-hours."]}}